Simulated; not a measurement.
{"formula": "Ta5Ge", "space_group": "Cmmm", "property": "electric field gradients and quadrupole couplings", "method": {"name": "r²SCAN", "program": "dft", "known_error": "In our tests on 74 crystals, 83 quadrupole couplings of various elements lay typically 10% from the measured ones, and within 25% four times in five, though small ones can be far off."}, "notes": ["The gradients are for atoms at rest. Vzz is the tensor's principal value of largest size. A coupling is the size of eQVzz/h, for the isotope's tabulated quadrupole moment Q (Stone, IAEA, INDC(NDS)-0833, 2021). A site's number counts its element's sites in the structure's order.", "Spin–orbit coupling is left out, which can move the gradients at and beside Ta. In our tests it moved some heavy elements' by next to nothing, and Bi's in Bi₂Se₃ by over half."], "caution": "Some of these results are doubtful; see the notes after them.", "values": {"sites": {"Ta1": {"Vzz_1e21_V_per_m2": -33.1, "asymmetry": 0.18, "isotope": "181Ta", "quadrupole_coupling_size_MHz": 2537, "highest_NQR_line_MHz": 542}, "Ta2": {"Vzz_1e21_V_per_m2": -18.5, "asymmetry": 0.08, "isotope": "181Ta", "quadrupole_coupling_size_MHz": 1421, "highest_NQR_line_MHz": 304}, "Ta3": {"Vzz_1e21_V_per_m2": -6.75, "asymmetry": 0.48, "isotope": "181Ta", "quadrupole_coupling_size_MHz": 517, "highest_NQR_line_MHz": 108}, "Ge": {"Vzz_1e21_V_per_m2": 1.58, "asymmetry": 0.98, "isotope": "73Ge", "quadrupole_coupling_size_MHz": 7.47, "highest_NQR_line_MHz": 1.14}}}, "structure": {"cell": {"a": 4.49, "b": 13.45, "c": 3.472}, "sites": [["Ta", "2a", 0, 0, 0], ["Ta", "4i", 0, 0.3351, 0], ["Ta", "4j", 0, 0.162, 0.5], ["Ge", "2c", 0.5, 0, 0.5]], "relaxed_in": "r²SCAN", "starting_structure": "a calculated one from the Alexandria database"}, "ground_state": {"method": "r²SCAN", "program": "dft", "energy_above_hull_meV_per_atom": 104, "magnetic_order": "none"}, "notes_on_the_results": {"notes": ["By Löwdin's projections, Ge's p orbital along the axis of Vzz holds 1.07 electrons, and the two across it 1.07 each on average. These counts move charge from anions to cations, so they compare only between sites with like neighbours, and to about 0.03 electron. In our tests an imbalance of under 0.2 electron followed the gradient poorly.", "At Ta1, Ta2 and Ta3, a coarser mesh of k-points may change the gradient by up to a quarter, or by 0.04 × 10²¹ V/m² where it is small.", "Where the asymmetry is near 1, Vzz's sign and axis say little."]}, "run_times": {"this_property": ["r²SCAN single point with electric field gradients (6 atoms, 3,900 k-points): 15 s on 16 vCPUs (AMD EPYC).", "r²SCAN single point with electric field gradients (6 atoms, 1,728 k-points): 22 s on 4 vCPUs (AMD EPYC).", "r²SCAN single point (6 atoms, 864 k-points): 18 s on 4 vCPUs (AMD EPYC).", "Together these used 6.7 vCPU-minutes."]}}